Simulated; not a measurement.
{"formula": "NiCu5Zn6", "space_group": "Immm", "property": "orbital make-up of the electronic states", "method": {"name": "r²SCAN, with Löwdin's projections of the states", "program": "our DFT code", "known_error": "In our tests on 61 crystals, our DFT code and VASP agreed within 0.05 eV on a centre and 1 point on a share nine times in ten, but another choice of orbitals often changes a share by 10 to 60% of itself, and typically moves a centre by 0.1 eV, or by 0.3 for an early metal's d and 0.7 for a metal's p."}, "notes": ["Our DFT code projects the states on free atoms' orbitals, made orthogonal by Löwdin's method, and our own script averages over energy, so counts and shares are approximate.", "A shell's centre is the mean energy of the middle 80% of its filled states, over all its element's atoms, and its marks are the means around their 10% and 90% points. Its count includes its share of the bonds, so a formally empty shell has one too.", "In our tests against measurement (in arXiv:1505.05245 and arXiv:2007.11150), r²SCAN put the d states of Zn and Cd 1.6 to 3.2 eV too high.", "Energies are from the Fermi level, and states are counted down to −12 eV, or −17 for Zn 3d. A shell may have gaps between its marks, so its centre is a mean and needn't be a level. Weight in a distant band can pull a mark far out, and the centre too.", "Densities of states are of both spins, and are converged to about 5%, except beside narrow peaks and in dips. Those at the Fermi level are averaged over about 0.1 eV, so beside a steep edge they take in its tail."], "caution": "Some of these results are doubtful; see the notes after them.", "values": {"filled_shells": {"Ni 3d": {"electrons_per_atom": 9.1, "centre_eV": -1.67, "lower_mark_eV": -3.2, "upper_mark_eV": -0.8}, "Cu 3d": {"electrons_per_atom": 9.8, "centre_eV": -3.4, "lower_mark_eV": -4.6, "upper_mark_eV": -2.6}, "Zn 3d": {"electrons_per_atom": 10.0, "centre_eV": -7.66, "lower_mark_eV": -8.1, "upper_mark_eV": -7.0}}, "states_at_the_fermi_level_per_eV_per_atom": 0.27, "mean_states_per_eV_per_atom_in_ranges_from_the_fermi_level": {"−1.5 to 0 eV": 0.45, "−0.3 to 0 eV": 0.32, "0 to 0.3 eV": 0.25, "0 to 1.5 eV": 0.22}, "shares_at_the_fermi_level_percent": {"Ni 3d": 17, "Cu 3d": 11, "Zn 3d": 1, "the rest": 71}, "states_at_the_fermi_level_per_eV_per_atom_of_its_element": {"Ni 3d": 0.54, "Cu 3d": 0.071, "Zn 3d": 0.008}}, "structure": {"cell": {"a": 4.13, "b": 5.756, "c": 12.41}, "sites": [["Ni", "2a", 0, 0, 0], ["Cu", "2d", 0.5, 0, 0.5], ["Cu", "4i", 0, 0, 0.3331], ["Cu", "4j", 0.5, 0, 0.169], ["Zn", "4h", 0, 0.2563, 0.5], ["Zn", "8l", 0, 0.2469, 0.1641]], "relaxed_in": "r²SCAN", "starting_structure": "a calculated one from the Alexandria database"}, "ground_state": {"method": "r²SCAN", "program": "our DFT code", "energy_above_hull_meV_per_atom": 5, "magnetic_order": "none"}, "notes_on_the_results": {"notes": ["Within 1.5 eV of the Fermi level the density of states, per eV and atom and averaged over about 0.1 eV, is highest (0.99) at the lower end of that range. Within 1.5 eV of the Fermi level it is lowest (0.17) at the upper end of that range.", "The rest of the states lies in shells that aren't named, such as most elements' outer s, or in no orbital, as between the atoms. At the Fermi level it is so large that the named shells are a poor description. Most metals' empty p shells aren't projected on, so their neighbours' counts and shares take in part of that weight."]}, "run_times": {"this_property": ["Our DFT code, r²SCAN single point with density of states (12 atoms, 9×9×9 k-mesh, 17×17×17 k-mesh for the density of states): 57 s on 16 vCPUs (AMD EPYC)."]}}